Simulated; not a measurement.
{"formula": "Fe4Al13", "space_group": "C2/m", "property": "sound speeds, the Debye temperature, and rough estimates of the thermal conductivity", "method": {"name": "Christoffel's equation for sound, starting from the crystal as relaxed in r²SCAN", "program": "dft", "run_in": "r²SCAN", "by_quantity": ["Debye temperature, longitudinal speed of sound, transverse speed of sound: r²SCAN, from the elastic constants"], "in_general": "The elastic constants, from strained cells in the ground state's own method, give the speeds and the Debye temperature. Cahill's model gives the conductivity of a glass, and Slack's formula a rough one for the crystal, with no scattering calculated and the anharmonicity guessed from Poisson's ratio. In our test on 51 measured crystals, with r²SCAN's elastic constants, Slack's was typically off by a factor of 2.6, either way. The ground state's own program gives the stresses. Our own scripts fit the elastic constants to them, and apply the published formulas."}, "caution": "Some of these results are doubtful; see the notes after them.", "structure": {"cell": {"a": 15.337, "b": 7.99, "c": 12.32, "beta": 107.78}, "sites": [["Fe", "4i", 0.0969, 0, 0.5146], ["Fe", "4i", 0.0981, 0, 0.8765], ["Fe", "4i", 0.4092, 0, 0.5122], ["Fe", "4i", 0.4153, 0, 0.118], ["Fe", "8j", 0.1805, 0.2946, 0.2228], ["Al", "2a", 0, 0, 0], ["Al", "4h", 0, 0.251, 0.5], ["Al", "4i", 0.0206, 0, 0.6707], ["Al", "4i", 0.1746, 0, 0.2185], ["Al", "4i", 0.1942, 0, 0.7279], ["Al", "4i", 0.2599, 0, 0.5436], ["Al", "4i", 0.263, 0, 0.9625], ["Al", "4i", 0.4148, 0, 0.7131], ["Al", "4i", 0.426, 0, 0.92], ["Al", "4i", 0.4341, 0, 0.3269], ["Al", "8j", 0.0074, 0.2338, 0.1693], ["Al", "8j", 0.1319, 0.2132, 0.3908], ["Al", "8j", 0.1377, 0.2183, 0.0224], ["Al", "8j", 0.1777, 0.2795, 0.8347], ["Al", "8j", 0.1854, 0.283, 0.611]], "relaxed_in": "r²SCAN", "starting_structure": "a calculated one from the Materials Project"}, "values": {"longitudinal_sound_speed_of_a_polycrystal_in_km/s": 7.8, "shear_sound_speed_of_a_polycrystal_in_km/s": 4.65, "Debye_mean_of_the_sound_speeds_in_km/s": 5.13, "highest_sound_speed_in_any_direction_in_km/s": 8.36, "lowest_sound_speed_in_any_direction_in_km/s": 4.18, "acoustic_impedance_of_a_polycrystal_in_MRayl": 31.0, "Debye_temperature_from_the_elastic_constants_in_K": 633, "least_lattice_thermal_conductivity_at_300_K_by_Cahill's_model_in_W/(m_K)": 1.28, "lattice_thermal_conductivity_at_300_K_by_Slack's_formula_in_W/(m_K)": null}, "notes_on_the_results": {"notes": ["Sound, from the elastic constants by the DFT code's r²SCAN: in a polycrystal 7.80 km/s lengthwise and 4.65 in shear, from a bulk modulus of 127 GPa, a shear modulus of 86.0 GPa and a density of 3.98 g/cm³. Its acoustic impedance is 31.0 MRayl.", "The three waves' speeds in km/s are 8.01, 4.67 and 4.59 along a; 7.81, 4.59 and 4.18 along b; 8.34, 4.66 and 4.22 along c. Over all directions they range from 4.18 to 8.36.", "Debye temperature: 633 K, from a mean speed of 5.13 km/s, which is over the single crystal's directions and weights the slowest waves most.", "Cahill's model gives 1.28 W/(m K) at 300 K for the conductivity that its lattice would have as a glass, which is roughly the least that it could have.", "In r²SCAN it is a metal, whose electrons carry and scatter heat, so Slack's estimate is left out.", "A strain moves atoms by up to 0.07 Å, so a constant may depend on the strain's size."]}, "run_times": {"this_calculation": ["r²SCAN relaxation in a fixed cell for the elastic constants, 9 runs (102 atoms, 108 k-points, spin-polarised): from 12 min (3 steps) to 2.5 h (7 steps) on 32 vCPUs, summing to 11 h.", "r²SCAN single point for the elastic constants (102 atoms, 108 k-points, spin-polarised): 17 min on 32 vCPUs (Intel Xeon).", "Together these used 362 vCPU-hours."]}}